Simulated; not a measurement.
{"formula": "Ag4ZnF6", "space_group": "P4/mnc", "property": "refractive index and optical absorption", "method": {"name": "r²SCAN by independent particles, moved to HSE06's gap, without excitons, local fields, phonons or spin–orbit coupling", "program": "dft", "known_error": "In our tests on 54 crystals with direct gaps over 1.2 eV, it missed the refractive index measured below the gap by 3% on average, while Abbe numbers were about a quarter too high, and absorption near the edge was often only half the measured."}, "notes": ["The onsets share the error of HSE06's gap. In our tests on 80 compounds of Cu or Ag, HSE06 missed the measured gap by 0.35 eV on average, and was usually too narrow.", "The remaining notes are on the crystal's structure and ground state.", "r²SCAN puts Cu's and Ag's filled d levels too high, so such a compound's gap is typically 1 to 2 eV too narrow, and can close."], "caution": "Some of these results are doubtful; see the notes after them.", "values": {"refractive_index_at_long_wavelengths": 1.77, "electronic_permittivity": 3.13, "refractive_index_at_589_nm": 1.81, "refractive_index_at_589_nm_by_polarisation": {"across c": 1.82, "along c": 1.79}, "birefringence_at_long_wavelengths": 0.024, "birefringence_at_589_nm": 0.025, "abbe_number": null, "onset_of_direct_absorption_at_1_per_μm_eV": 3.48, "onset_above_band_gap_eV": 0.96, "onset_of_direct_absorption_at_10_per_μm_eV": 4.89, "direct_absorption_at_589_nm_per_μm": 0, "efficiency_of_an_ideal_solar_cell_0.5_μm_thick_by_direct_absorption_percent": 1.8}, "structure": {"cell": {"a": 6.556, "c": 7.083}, "sites": [["Ag", "8g", 0.1509, 0.6509, 0.25], ["Zn", "2a", 0, 0, 0], ["F", "4e", 0, 0, 0.2787], ["F", "8h", 0.1049, 0.2964, 0]], "relaxed_in": "r²SCAN", "starting_structure": "a calculated one from the Alexandria database"}, "ground_state": {"method": "r²SCAN", "program": "dft", "energy_above_hull_meV_per_atom": 54, "magnetic_order": "none"}, "notes_on_the_results": {"notes": ["Every transition is moved up by 1.39 eV, which makes the least direct gap 2.52 eV, as in HSE06. That is also its band gap.", "The transition across r²SCAN's least direct gap, at Γ, is forbidden or nearly so: its Kane energy 2|p|²/m is under 0.01 eV. The first transition at that point whose mean Kane energy is 1 eV or more lies 2.78 eV higher.", "Direct absorption that is under 1 per μm, but can still matter in a thick piece, begins at the least direct gap of 2.52 eV.", "The polarisations' onsets lie close together: their spread, from where one reaches 1 per μm to where all do, is 0.03 eV.", "Up to 10 eV, the mean ε₂, smoothed by 0.1 eV, has a peak of 1.9 at 5.9 eV.", "The mean index rises by 0.0312 from 656 to 486 nm, for an Abbe number of 25.9, which doesn't count, since the crystal absorbs at or near those wavelengths.", "Sunlight (AM1.5G) offers 6.0 mA/cm² above the band gap of 2.52 eV, of which a film 500 nm thick on a mirror, with no reflection at its front, absorbs 0.9. With only the radiative loss of a perfect absorber with that gap, a film's efficiency would be 1.8%. That is as uncertain as the absorption near the edge.", "The shift exceeds the gap that it corrects, so the strength of the absorption near the edge is uncertain.", "Spin–orbit coupling, which is left out, narrows the band gap by 0.07 eV, and may move the onsets by as much."]}, "run_times": {"this_property": ["HSE06 single point with band energies (22 atoms, 54 k-points, bands at 4 k-points): 45 s on 16 vCPUs (AMD EPYC).", "r²SCAN single point with independent-particle optics (22 atoms, 54 k-points, 196 bands, k·p interpolation between the k-points): 86 s on 4 vCPUs (AMD EPYC).", "r²SCAN single point with independent-particle optics (22 atoms, 54 k-points, 1 k-point for the optics, 29 empty bands): 22 s on 4 vCPUs (AMD EPYC).", "Together these used 19 vCPU-minutes."]}}